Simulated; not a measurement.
{"formula": "BaTeS2O8", "space_group": "C2/m", "property": "Bader charges", "method": {"name": "r²SCAN, with Bader's analysis of the density", "program": "our DFT code", "known_error": "In our tests on over 100 crystals, our DFT code's and VASP's mean charges of an element differed by 0.01 e in the median, and by about 0.3 e at most, in perchlorates, where our DFT code's match a calculation with all the electrons."}, "notes": ["Sites are numbered by element in the order of the structure's list, and are given only where an element's atoms differ by 0.05 e or more.", "A Bader charge is not an oxidation state: in a salt it's usually smaller, and in an alloy it also counts how the atoms share the space.", "Our own script averages the atoms' charges, and gives any maximum of the density on a bond between two like atoms of a non-metal or metalloid to those atoms.", "The values leave out spin–orbit coupling.", "The remaining notes are on the crystal's structure and ground state.", "The gap in r²SCAN is typically 20 to 30% too narrow, by our tests."], "structure": {"cell": {"a": 11.231, "b": 5.358, "c": 6.777, "beta": 119.8}, "sites": [["Ba", "2a", 0, 0, 0], ["Te", "2d", 0, 0.5, 0.5], ["S", "4i", 0.2058, 0, 0.6961], ["O", "4i", 0.1646, 0, 0.456], ["O", "4i", 0.3532, 0, 0.8507], ["O", "8j", 0.1434, 0.2216, 0.752]], "relaxed_in": "r²SCAN", "starting_structure": "a calculated one from the Alexandria database"}, "values": {"mean_charges_e": {"Ba": 1.77, "Te": 1.35, "S": 4.05, "O": -1.4}, "charges_of_unlike_sites_e": {"O1": -1.44, "O2": -1.42, "O3": -1.37}, "mean_basin_volumes_Å3": {"Ba": 26.1, "Te": 24.7, "S": 3.5, "O": 14.9}}, "ground_state": {"method": "r²SCAN", "program": "our DFT code", "energy_above_hull_meV_per_atom": 90, "magnetic_order": "none"}, "run_times": {"this_property": ["Our DFT code, r²SCAN single point with Bader charges (12 atoms, 240 k-points): 27 s on 4 vCPUs (AMD EPYC)."]}}